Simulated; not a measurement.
{"formula": "Pb(AsF6)2", "space_group": "P-4m2", "property": "refractive index and optical absorption", "method": {"name": "r²SCAN with spin–orbit coupling, by independent particles, with the shift that would give HSE06's gap without the coupling, and without excitons, local fields or phonons", "program": "dft", "known_error": "In our tests it missed 15 measured gaps of compounds of Tl, Pb or Bi by 0.4 eV on average, mostly too low, and eight refractive indices were 4% too high."}, "notes": ["Each transition is smeared by 0.1 eV, which limits how well an onset is placed.", "Local fields would lower the index and the absorption most for light polarised perpendicular to its layers. In our tests on four layered semiconductors, that index less the one within the layers was 0.2 to 0.6 too high, so a large birefringence may be half the real one, and a small one many times too small or of the wrong sign.", "In our tests on five halides of Tl or Pb, HSE06's gap with the coupling was 0.4 to 1.0 eV narrower than the measured one.", "The remaining notes are on the crystal's structure and ground state.", "Without spin–orbit coupling, the gap in r²SCAN+rVV10 of a halide of Tl or Pb is typically about 10% too narrow.", "With spin–orbit coupling a gap in r²SCAN+rVV10 is usually too narrow, so it needn't be nearer the real one than the gap without."], "structure": {"cell": {"a": 5.463, "c": 7.559}, "sites": [["Pb", "1a", 0, 0, 0], ["As", "2g", 0, 0.5, 0.265], ["F", "2g", 0, 0.5, 0.0258], ["F", "2g", 0, 0.5, 0.488], ["F", "8l", 0.2219, 0.2717, 0.2494]], "relaxed_in": "r²SCAN+rVV10", "starting_structure": "a calculated one, made by putting other elements into a structure from the Materials Project or the Crystallography Open Database and relaxing it with the learned potential PET-OMat"}, "values": {"refractive_index_at_long_wavelengths": 1.48, "electronic_permittivity": 2.2, "refractive_index_at_589_nm": 1.49, "refractive_index_at_589_nm_by_polarisation": {"across c": 1.49, "along c": 1.5}, "birefringence_at_long_wavelengths": 0.002, "birefringence_at_589_nm": 0.002, "abbe_number": 61, "onset_of_direct_absorption_at_1_per_μm_eV": 6.96, "onset_above_band_gap_eV": 0.03, "onset_of_direct_absorption_at_10_per_μm_eV": 7.01, "direct_absorption_at_589_nm_per_μm": 0, "efficiency_of_an_ideal_solar_cell_0.5_μm_thick_by_direct_absorption_percent": 0.0}, "ground_state": {"method": "r²SCAN+rVV10", "program": "dft", "energy_above_hull_meV_per_atom": 6, "magnetic_order": "none"}, "notes_on_the_results": {"notes": ["Every transition is moved up by 1.18 eV, which without the coupling would make the least direct gap 7.84 eV, as in HSE06. The coupling narrows r²SCAN's least direct gap by 0.88 eV, to 5.78 eV, which the shift makes 6.96 eV. It narrows r²SCAN's band gap by 0.40 eV, and the same change turns the 7.32 eV in HSE06 into 6.93 eV.", "All polarisations reach 1 per μm together, at 6.96 eV.", "Up to 14 eV, the mean ε₂, smoothed by 0.1 eV, has 5 peaks, of which the lowest in energy and the most prominent are 1.5 at 7.5 eV, 1.3 at 8.6 eV, 2.4 at 9.7 eV and 2.7 at 13.0 eV.", "Without the coupling, by the same functional and shift, absorption would reach 1 per μm at 7.84 eV, which is 0.52 eV above its band gap of 7.32 eV; the spread between polarisations would be 0.09 eV; the index at 589 nm would be 1.49; the Abbe number would be 66.9; a film's efficiency would be 0.0%.", "HSE06's own gap with the coupling is 6.74 eV, where this spectrum takes 6.93."]}, "run_times": {"this_property": ["r²SCAN single point, 2 runs (15 atoms): 10 s (36 k-points) and 20 s (245 k-points) on 4 vCPUs (AMD EPYC).", "r²SCAN single point with band energies, 2 runs (15 atoms, 36 k-points): 10 s (bands at 6 k-points) and 23 s (bands at 40 k-points) on 4 vCPUs.", "HSE06 single point (15 atoms, 32 k-points): 12 s on 16 vCPUs (AMD EPYC).", "r²SCAN+SOC single point with band energies (15 atoms, 36 k-points, with a search for the band edges over many further k-points): 17 s on 16 vCPUs (AMD EPYC).", "r²SCAN+SOC single point with independent-particle optics (15 atoms, 108 k-points, 6,912-point k-mesh for the optics, 238 bands): 8.7 min on 16 vCPUs (AMD EPYC).", "r²SCAN single point with independent-particle optics (15 atoms, 108 k-points, 6,912-point k-mesh for the optics, 119 bands): 88 s on 16 vCPUs (AMD EPYC).", "r²SCAN single point with independent-particle optics (15 atoms, 72 k-points, 119 bands, k·p interpolation between the k-points): 57 s on 4 vCPUs (AMD EPYC).", "Together these used 3.0 vCPU-hours."]}}